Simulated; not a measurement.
{"material": "amorphous Hf₀.₉Ba₀.₁O₁.₉ on Si", "family": "amorphous insulators on silicon, germanium and other cubic channels", "design": {"channel": "Si", "host": "Hf", "guest": "Ba", "share": 0.1, "nitrogen": 0}, "what": "one periodic stack of amorphous Hf₀.₉Ba₀.₁O₁.₉ and Si(001), with two interfaces", "formula": "Ba4Hf34O88Si88", "method": "A stack is periodic, with two abrupt interfaces on Si(001), and has no native oxide, interlayer, hydrogen or fixed charge. The insulator has just enough extra anions to take the electrons of the faces' cut bonds. The insulator was melted and quenched between the faces by the learned potential PET-MAD, with every mass set to 25 u, under restraints that keep the channel whole, its back bonds free of anions, the anions apart and the film unpolarised. Then r²SCAN relaxed it for up to about eight steps at one k-point, with the channel's inner planes held, and lined up the two sides by the potentials at their atoms. The insulator's edges are medians over 6 cells of the glass alone, which PET-MAD quenched and r²SCAN relaxed. They are from PBE0 with 1/ε∞ of exact exchange, in one snapshot of PET-MAD's zero-point and 300 K vibrations. The channel's edges are HSE06's at r²SCAN's lattice, with the valence edge raised as spin–orbit coupling raises r²SCAN's. The code is our DFT code, but for the channel's lattice and spin–orbit shift and the glass's ε∞, which are VASP's.", "check_against_measurements": {"summary": "This method failed its check, against internal photoemission from one group on 12 channels and photoemission from seven groups on silicon. Between channels, a change in the insulator's conduction edge over the channel's valence edge was 0.68 eV off (root mean square), where 0.5 was allowed and predicting no change gives 0.70. A change of insulator was 0.69 eV off for electrons, against 0.64, and 0.87 for holes, against 0.92. Without silica, both were about twice as far off as predicting no change. Against internal photoemission, the conduction edges of insulators other than silica lay 0.5 eV too low on silicon, on average, and 0.5 eV too high on germanium. Barriers for holes were 0.7 eV too high on average, and Al₂O₃'s and HfO₂'s on silicon 0.9 to 2.3 eV too high. Nine of the alloy channels weren't compared, SiGe among them. The channel's gap, which the barrier for electrons subtracts, is unchecked, as are the density, the permittivity and the bonds.", "properties": {}}, "caveats": ["The potential feels no long-range field, and it sets where the ions near the interface end up, and so the interface's dipole. Melting eight pairs again in r²SCAN moved their mean barriers by up to 0.7 eV, and the standard errors leave that out.", "A stack has a gap if r²SCAN gives it over 0.3 eV at its one k-point. The others are averaged in, and the mean is unsound if they are the majority.", "By our own rule, a cell is partly crystallised if its cations' strongest Bragg peak is over half a perfect crystal's. Glassy ones have 0.15 to 0.4 of it, and some lie between.", "The hybrid's gaps of these glasses can miss those of real films by about 2 eV either way. Silica's is 9.9 eV against a measured 8.9 (Afanas'ev and Stesmans, 2000)."], "against_photoemission": "This very pair wasn't compared. In the check's HfO₂ on Si, the insulator's conduction edge over the channel's valence edge is 0.65 eV below the median of 3 series of measurements (whose values span 0.1 eV), and the barrier for holes is 1.12 eV above the median of 6 series of measurements (whose values span 0.6 eV). In the check's Hf₀.₉Si₀.₁O₂ on Si, the insulator's conduction edge over the channel's valence edge is 0.25 eV below one group's measured value, and the barrier for holes is 0.63 eV above one group's measured value. This design may miss by another amount.", "this_stack": {"electron_barrier_ev": 1.961, "hole_barrier_ev": 2.977, "r2scan_gap_at_one_k_point_ev": 0.32}, "mean_of_all_stacks": {"electron_barrier_ev": 1.687, "hole_barrier_ev": 3.251, "percent_with_a_gap": 100.0}, "partly_crystallised": false, "strongest_bragg_peak_of_the_cations": 0.236, "mean_atom_of_the_channel_faces": {"bonds_to_insulator_anions": 1.875, "bonds_to_insulator_cations": 0.0, "bonds_along_the_face": 0.125, "share_with_under_four_bonds": 0.0}, "largest_force_left_ev_angstrom": 0.053, "quench_ps": 13.8, "structure_from_learned_potential": {"lattice_angstrom": [[10.88, 0.0, 0.0], [0.0, 10.88, 0.0], [0.0, 0.0, 31.741]], "sites_fractional": [["Si", 0.0144, 0.0109, 0.4292], ["Si", 0.2297, 0.2166, 0.4362], ["Si", 0.0209, 0.5231, 0.4362], ["Si", 0.2381, 0.7224, 0.4292], ["Si", 0.5239, 0.0239, 0.4289], ["Si", 0.7351, 0.2313, 0.4283], ["Si", 0.5325, 0.5259, 0.425], ["Si", 0.6779, 0.7023, 0.4296], ["Si", 0.1243, 0.3714, 0.3919], ["Si", 0.3731, 0.1261, 0.3871], ["Si", 0.1282, 0.8707, 0.3873], ["Si", 0.3754, 0.6178, 0.384], ["Si", 0.6286, 0.3734, 0.3849], ["Si", 0.8762, 0.1218, 0.3848], ["Si", 0.6196, 0.8706, 0.3852], ["Si", 0.8671, 0.6265, 0.3937], ["Si", 0.0005, 0.253, 0.3443], ["Si", 0.2516, 0.9973, 0.3437], ["Si", 0.9941, 0.7485, 0.3459], ["Si", 0.2456, 0.4921, 0.344], ["Si", 0.4976, 0.2505, 0.3433], ["Si", 0.7492, 0.996, 0.3429], ["Si", 0.4948, 0.7495, 0.3418], ["Si", 0.755, 0.5021, 0.3444], ["Si", 0.125, 0.125, 0.2999], ["Si", 0.375, 0.375, 0.2999], ["Si", 0.125, 0.625, 0.2999], ["Si", 0.375, 0.875, 0.2999], ["Si", 0.625, 0.125, 0.2999], ["Si", 0.875, 0.375, 0.2999], ["Si", 0.625, 0.625, 0.2999], ["Si", 0.875, 0.875, 0.2999], ["Si", 0.0, 0.0, 0.2571], ["Si", 0.25, 0.25, 0.2571], ["Si", 0.0, 0.5, 0.2571], ["Si", 0.25, 0.75, 0.2571], ["Si", 0.5, 0.0, 0.2571], ["Si", 0.75, 0.25, 0.2571], ["Si", 0.5, 0.5, 0.2571], ["Si", 0.75, 0.75, 0.2571], ["Si", 0.125, 0.375, 0.2142], ["Si", 0.375, 0.125, 0.2142], ["Si", 0.125, 0.875, 0.2142], ["Si", 0.375, 0.625, 0.2142], ["Si", 0.625, 0.375, 0.2142], ["Si", 0.875, 0.125, 0.2142], ["Si", 0.625, 0.875, 0.2142], ["Si", 0.875, 0.625, 0.2142], ["Si", 0.0, 0.25, 0.1714], ["Si", 0.25, 0.0, 0.1714], ["Si", 0.0, 0.75, 0.1714], ["Si", 0.25, 0.5, 0.1714], ["Si", 0.5, 0.25, 0.1714], ["Si", 0.75, 0.0, 0.1714], ["Si", 0.5, 0.75, 0.1714], ["Si", 0.75, 0.5, 0.1714], ["Si", 0.125, 0.125, 0.1285], ["Si", 0.375, 0.375, 0.1285], ["Si", 0.125, 0.625, 0.1285], ["Si", 0.375, 0.875, 0.1285], ["Si", 0.625, 0.125, 0.1285], ["Si", 0.875, 0.375, 0.1285], ["Si", 0.625, 0.625, 0.1285], ["Si", 0.875, 0.875, 0.1285], ["Si", 0.9934, 0.0078, 0.0869], ["Si", 0.2581, 0.2442, 0.0851], ["Si", 0.0024, 0.4971, 0.0871], ["Si", 0.2536, 0.7477, 0.0853], ["Si", 0.4993, 0.0032, 0.0835], ["Si", 0.7475, 0.2517, 0.0821], ["Si", 0.4989, 0.5008, 0.0829], ["Si", 0.7496, 0.7516, 0.0878], ["Si", 0.129, 0.3717, 0.0462], ["Si", 0.3844, 0.1292, 0.0361], ["Si", 0.1262, 0.8837, 0.049], ["Si", 0.3734, 0.6273, 0.0381], ["Si", 0.6256, 0.3787, 0.0367], ["Si", 0.8767, 0.1289, 0.0386], ["Si", 0.6261, 0.8722, 0.044], ["Si", 0.8794, 0.6283, 0.0476], ["Si", 0.0387, 0.229, 0.0001], ["Si", 0.2322, 0.0096, 0.0021], ["Si", 0.9864, 0.7764, 0.0085], ["Si", 0.2461, 0.4866, 0.9989], ["Si", 0.471, 0.2926, 0.9891], ["Si", 0.7694, 0.9733, 0.0013], ["Si", 0.5347, 0.7268, 0.9983], ["Si", 0.7509, 0.5257, 0.0008], ["O", 0.9422, 0.9521, 0.4668], ["O", 0.9286, 0.2649, 0.5462], ["O", 0.646, 0.802, 0.6981], ["O", 0.8733, 0.862, 0.9885], ["O", 0.4683, 0.8713, 0.5566], ["Hf", 0.4231, 0.4563, 0.6235], ["O", 0.4172, 0.2282, 0.8421], ["Hf", 0.6379, 0.9342, 0.8282], ["O", 0.0385, 0.358, 0.6411], ["O", 0.4734, 0.9743, 0.4738], ["O", 0.8646, 0.6907, 0.9093], ["O", 0.6649, 0.8093, 0.8807], ["Hf", 0.6377, 0.1356, 0.7468], ["Hf", 0.3206, 0.0501, 0.8399], ["O", 0.5865, 0.538, 0.605], ["O", 0.7948, 0.2828, 0.4706], ["O", 0.4036, 0.4684, 0.7545], ["Hf", 0.7435, 0.7077, 0.7368], ["O", 0.0884, 0.7902, 0.7589], ["O", 0.9947, 0.9045, 0.8205], ["O", 0.6686, 0.3249, 0.5459], ["O", 0.1692, 0.5711, 0.6945], ["Hf", 0.7696, 0.5811, 0.6258], ["O", 0.1716, 0.351, 0.8055], ["O", 0.2461, 0.6369, 0.8094], ["O", 0.2641, 0.1367, 0.7874], ["O", 0.9357, 0.2176, 0.8792], ["O", 0.8061, 0.9948, 0.8656], ["O", 0.1332, 0.1161, 0.9884], ["O", 0.3119, 0.685, 0.9002], ["Hf", 0.0976, 0.2152, 0.7694], ["Hf", 0.3206, 0.6881, 0.6736], ["Hf", 0.024, 0.6999, 0.7021], ["O", 0.2757, 0.9064, 0.7947], ["Hf", 0.3498, 0.3174, 0.7899], ["O", 0.4491, 0.3591, 0.571], ["O", 0.3395, 0.0177, 0.702], ["Ba", 0.8191, 0.0672, 0.522], ["O", 0.5448, 0.5453, 0.8978], ["O", 0.4528, 0.5576, 0.6819], ["Hf", 0.3992, 0.1914, 0.6792], ["O", 0.0035, 0.3343, 0.7284], ["Hf", 0.4744, 0.7965, 0.5], ["O", 0.6451, 0.6265, 0.9872], ["Hf", 0.914, 0.9512, 0.7623], ["O", 0.9535, 0.1351, 0.8029], ["Hf", 0.4237, 0.6344, 0.784], ["O", 0.296, 0.3436, 0.6512], ["O", 0.6617, 0.3393, 0.8626], ["Hf", 0.9998, 0.0407, 0.8632], ["Hf", 0.9863, 0.5718, 0.9323], ["O", 0.4849, 0.6454, 0.539], ["Hf", 0.1704, 0.8172, 0.9201], ["O", 0.6824, 0.119, 0.8104], ["Hf", 0.213, 0.9247, 0.7343], ["O", 0.1582, 0.5233, 0.9597], ["O", 0.3169, 0.7653, 0.4698], ["Hf", 0.8496, 0.423, 0.7403], ["O", 0.0486, 0.4669, 0.8824], ["O", 0.0977, 0.6909, 0.8747], ["O", 0.0299, 0.2949, 0.9545], ["O", 0.1303, 0.6256, 0.4429], ["Ba", 0.7442, 0.5801, 0.8463], ["O", 0.9414, 0.0842, 0.6113], ["O", 0.5694, 0.0726, 0.6903], ["O", 0.919, 0.6545, 0.655], ["Hf", 0.5146, 0.7331, 0.5967], ["Hf", 0.4979, 0.717, 0.8944], ["O", 0.4369, 0.152, 0.6214], ["Hf", 0.5, 0.9055, 0.7076], ["O", 0.9695, 0.4783, 0.4805], ["O", 0.0007, 0.9227, 0.9127], ["O", 0.0711, 0.0379, 0.7382], ["O", 0.6404, 0.7678, 0.4744], ["O", 0.4977, 0.7832, 0.9533], ["Hf", 0.6084, 0.2397, 0.6006], ["O", 0.8486, 0.3886, 0.8023], ["O", 0.7579, 0.269, 0.6342], ["Hf", 0.8128, 0.8723, 0.9148], ["O", 0.3974, 0.4735, 0.8342], ["Hf", 0.5575, 0.4735, 0.5286], ["O", 0.2573, 0.9247, 0.9608], ["O", 0.2763, 0.3809, 0.8962], ["O", 0.0551, 0.7295, 0.9647], ["O", 0.6117, 0.5918, 0.7635], ["O", 0.1728, 0.81, 0.6835], ["Hf", 0.9222, 0.2574, 0.6079], ["Ba", 0.387, 0.1156, 0.5395], ["O", 0.2982, 0.2418, 0.4788], ["O", 0.6992, 0.3175, 0.7391], ["O", 0.5056, 0.7294, 0.8289], ["O", 0.2065, 0.9141, 0.8681], ["O", 0.6327, 0.1237, 0.4416], ["Hf", 0.4867, 0.3638, 0.8838], ["O", 0.7116, 0.5346, 0.5065], ["Hf", 0.1493, 0.3886, 0.6855], ["O", 0.3429, 0.6239, 0.6138], ["Hf", 0.1455, 0.7929, 0.8199], ["O", 0.761, 0.8257, 0.7875], ["O", 0.119, 0.1145, 0.4422], ["O", 0.7249, 0.9929, 0.9533], ["Hf", 0.7985, 0.2431, 0.8369], ["O", 0.7282, 0.5229, 0.694], ["O", 0.5547, 0.966, 0.7669], ["O", 0.8902, 0.831, 0.7146], ["Hf", 0.1076, 0.2975, 0.899], ["O", 0.4404, 0.8171, 0.6512], ["O", 0.2318, 0.2615, 0.7231], ["Hf", 0.5576, 0.4372, 0.717], ["O", 0.356, 0.3896, 0.9865], ["O", 0.4856, 0.4757, 0.4705], ["Ba", 0.7785, 0.967, 0.6451], ["O", 0.5306, 0.3366, 0.6631], ["O", 0.8002, 0.0632, 0.7332], ["Hf", 0.8395, 0.4102, 0.5205], ["O", 0.165, 0.1394, 0.8712], ["O", 0.3817, 0.7607, 0.7341], ["O", 0.849, 0.4841, 0.5825], ["O", 0.4792, 0.9741, 0.8555], ["O", 0.9055, 0.6005, 0.7455], ["O", 0.4765, 0.251, 0.7414], ["O", 0.8483, 0.4915, 0.9632], ["Hf", 0.232, 0.5421, 0.866], ["O", 0.5077, 0.2769, 0.94], ["O", 0.6518, 0.0818, 0.5801], ["O", 0.6955, 0.7455, 0.6077]]}, "structure_after_r2scan": {"lattice_angstrom": [[10.88, 0.0, 0.0], [0.0, 10.88, 0.0], [0.0, 0.0, 31.741]], "sites_fractional": [["Si", 0.0149, 0.0111, 0.4295], ["Si", 0.2313, 0.2156, 0.4361], ["Si", 0.0205, 0.5239, 0.4359], ["Si", 0.2379, 0.7223, 0.4292], ["Si", 0.5242, 0.0233, 0.4297], ["Si", 0.7339, 0.2319, 0.4274], ["Si", 0.533, 0.524, 0.4255], ["Si", 0.6774, 0.7002, 0.4306], ["Si", 0.1249, 0.3711, 0.3914], ["Si", 0.3743, 0.1241, 0.3865], ["Si", 0.1284, 0.8707, 0.3872], ["Si", 0.3765, 0.6174, 0.3843], ["Si", 0.6279, 0.3742, 0.3839], ["Si", 0.8765, 0.1222, 0.3848], ["Si", 0.6212, 0.8702, 0.3852], ["Si", 0.8664, 0.6277, 0.3925], ["Si", 0.0008, 0.2524, 0.3444], ["Si", 0.2507, 0.997, 0.3438], ["Si", 0.9953, 0.7486, 0.346], ["Si", 0.2462, 0.4928, 0.3445], ["Si", 0.4977, 0.2499, 0.3435], ["Si", 0.7498, 0.9964, 0.3435], ["Si", 0.4954, 0.7496, 0.3422], ["Si", 0.7549, 0.502, 0.3438], ["Si", 0.125, 0.125, 0.2999], ["Si", 0.375, 0.375, 0.2999], ["Si", 0.125, 0.625, 0.2999], ["Si", 0.375, 0.875, 0.2999], ["Si", 0.625, 0.125, 0.2999], ["Si", 0.875, 0.375, 0.2999], ["Si", 0.625, 0.625, 0.2999], ["Si", 0.875, 0.875, 0.2999], ["Si", 0.0, 0.0, 0.2571], ["Si", 0.25, 0.25, 0.2571], ["Si", 0.0, 0.5, 0.2571], ["Si", 0.25, 0.75, 0.2571], ["Si", 0.5, 0.0, 0.2571], ["Si", 0.75, 0.25, 0.2571], ["Si", 0.5, 0.5, 0.2571], ["Si", 0.75, 0.75, 0.2571], ["Si", 0.125, 0.375, 0.2142], ["Si", 0.375, 0.125, 0.2142], ["Si", 0.125, 0.875, 0.2142], ["Si", 0.375, 0.625, 0.2142], ["Si", 0.625, 0.375, 0.2142], ["Si", 0.875, 0.125, 0.2142], ["Si", 0.625, 0.875, 0.2142], ["Si", 0.875, 0.625, 0.2142], ["Si", 0.0, 0.25, 0.1714], ["Si", 0.25, 0.0, 0.1714], ["Si", 0.0, 0.75, 0.1714], ["Si", 0.25, 0.5, 0.1714], ["Si", 0.5, 0.25, 0.1714], ["Si", 0.75, 0.0, 0.1714], ["Si", 0.5, 0.75, 0.1714], ["Si", 0.75, 0.5, 0.1714], ["Si", 0.125, 0.125, 0.1285], ["Si", 0.375, 0.375, 0.1285], ["Si", 0.125, 0.625, 0.1285], ["Si", 0.375, 0.875, 0.1285], ["Si", 0.625, 0.125, 0.1285], ["Si", 0.875, 0.375, 0.1285], ["Si", 0.625, 0.625, 0.1285], ["Si", 0.875, 0.875, 0.1285], ["Si", 0.9935, 0.0074, 0.0869], ["Si", 0.2564, 0.2458, 0.085], ["Si", 0.0017, 0.4976, 0.0873], ["Si", 0.2535, 0.7479, 0.0853], ["Si", 0.4986, 0.0035, 0.0838], ["Si", 0.7464, 0.2521, 0.0823], ["Si", 0.4982, 0.501, 0.0827], ["Si", 0.7496, 0.7517, 0.0878], ["Si", 0.1264, 0.3734, 0.0456], ["Si", 0.3824, 0.1293, 0.0362], ["Si", 0.1254, 0.8825, 0.0487], ["Si", 0.3718, 0.6276, 0.0375], ["Si", 0.6245, 0.3785, 0.0363], ["Si", 0.8744, 0.1282, 0.0386], ["Si", 0.6244, 0.8721, 0.0443], ["Si", 0.8788, 0.6271, 0.0473], ["Si", 0.0355, 0.229, 0.0008], ["Si", 0.2295, 0.0109, 0.0022], ["Si", 0.9836, 0.7767, 0.0086], ["Si", 0.2443, 0.4876, 0.9981], ["Si", 0.4678, 0.2923, 0.9902], ["Si", 0.7671, 0.9723, 0.0017], ["Si", 0.5341, 0.7268, 0.9988], ["Si", 0.7494, 0.5263, 0.0006], ["O", 0.9457, 0.9535, 0.468], ["O", 0.9287, 0.2638, 0.5432], ["O", 0.6404, 0.8019, 0.6977], ["O", 0.8708, 0.8621, 0.9888], ["O", 0.4612, 0.8651, 0.5566], ["Hf", 0.4146, 0.449, 0.6223], ["O", 0.4115, 0.2243, 0.8432], ["Hf", 0.6268, 0.9314, 0.8268], ["O", 0.0273, 0.3408, 0.6396], ["O", 0.4741, 0.9723, 0.4744], ["O", 0.8585, 0.6938, 0.9089], ["O", 0.6593, 0.8117, 0.8796], ["Hf", 0.6244, 0.1323, 0.7456], ["Hf", 0.3119, 0.0485, 0.8389], ["O", 0.5783, 0.5309, 0.6038], ["O", 0.7909, 0.2859, 0.4697], ["O", 0.3957, 0.4657, 0.7543], ["Hf", 0.7362, 0.7053, 0.736], ["O", 0.0895, 0.7711, 0.7587], ["O", 0.9856, 0.8989, 0.819], ["O", 0.6669, 0.319, 0.5462], ["O", 0.1588, 0.562, 0.6923], ["Hf", 0.7596, 0.574, 0.6261], ["O", 0.1656, 0.3484, 0.7993], ["O", 0.2438, 0.6347, 0.8122], ["O", 0.2599, 0.1364, 0.7865], ["O", 0.9319, 0.2164, 0.8779], ["O", 0.8011, 0.9991, 0.8646], ["O", 0.1314, 0.1179, 0.9883], ["O", 0.3078, 0.6946, 0.9002], ["Hf", 0.0928, 0.2067, 0.766], ["Hf", 0.3104, 0.6799, 0.6721], ["Hf", 0.0167, 0.6912, 0.702], ["O", 0.2654, 0.903, 0.7944], ["Hf", 0.3444, 0.3172, 0.7915], ["O", 0.4422, 0.3515, 0.57], ["O", 0.3287, 0.0087, 0.7012], ["Ba", 0.8135, 0.0638, 0.5213], ["O", 0.533, 0.5456, 0.8977], ["O", 0.4435, 0.5518, 0.6807], ["Hf", 0.3836, 0.1849, 0.6784], ["O", 0.9931, 0.3304, 0.728], ["Hf", 0.4735, 0.7933, 0.4999], ["O", 0.6443, 0.6274, 0.9868], ["Hf", 0.8997, 0.9521, 0.762], ["O", 0.9462, 0.131, 0.8011], ["Hf", 0.4169, 0.631, 0.7839], ["O", 0.2857, 0.3416, 0.6497], ["O", 0.6551, 0.3348, 0.863], ["Hf", 0.9968, 0.0378, 0.8615], ["Hf", 0.9821, 0.5764, 0.9313], ["O", 0.4816, 0.6404, 0.5376], ["Hf", 0.1627, 0.823, 0.9202], ["O", 0.6721, 0.1152, 0.809], ["Hf", 0.2045, 0.9115, 0.733], ["O", 0.1599, 0.5253, 0.9575], ["O", 0.3146, 0.7655, 0.4701], ["Hf", 0.8393, 0.4164, 0.7406], ["O", 0.0457, 0.4667, 0.8821], ["O", 0.0916, 0.6903, 0.8765], ["O", 0.0233, 0.2943, 0.9549], ["O", 0.1296, 0.6256, 0.4424], ["Ba", 0.7345, 0.5757, 0.8465], ["O", 0.9272, 0.0803, 0.6037], ["O", 0.5569, 0.0681, 0.6894], ["O", 0.9071, 0.6489, 0.6555], ["Hf", 0.5058, 0.7259, 0.5959], ["Hf", 0.4933, 0.7199, 0.8946], ["O", 0.4211, 0.145, 0.6206], ["Hf", 0.49, 0.9004, 0.7063], ["O", 0.9677, 0.4805, 0.4801], ["O", 0.9931, 0.9258, 0.9125], ["O", 0.0629, 0.0254, 0.7382], ["O", 0.6422, 0.766, 0.4754], ["O", 0.4977, 0.7837, 0.9536], ["Hf", 0.5951, 0.2291, 0.5986], ["O", 0.8358, 0.3827, 0.8023], ["O", 0.744, 0.248, 0.6334], ["Hf", 0.806, 0.8761, 0.914], ["O", 0.3923, 0.4691, 0.8341], ["Hf", 0.554, 0.467, 0.5287], ["O", 0.2541, 0.9294, 0.9598], ["O", 0.2715, 0.378, 0.896], ["O", 0.0513, 0.7308, 0.9644], ["O", 0.6044, 0.589, 0.7623], ["O", 0.1618, 0.8023, 0.6816], ["Hf", 0.9062, 0.2549, 0.6045], ["Ba", 0.3633, 0.102, 0.5412], ["O", 0.2985, 0.2386, 0.4791], ["O", 0.6877, 0.3124, 0.7383], ["O", 0.5027, 0.7249, 0.8282], ["O", 0.1909, 0.9178, 0.8669], ["O", 0.6326, 0.124, 0.4407], ["Hf", 0.4806, 0.3602, 0.8847], ["O", 0.7081, 0.5335, 0.5086], ["Hf", 0.1365, 0.3786, 0.6831], ["O", 0.3349, 0.6173, 0.6126], ["Hf", 0.1375, 0.7884, 0.8196], ["O", 0.7504, 0.8248, 0.7862], ["O", 0.1198, 0.1152, 0.4409], ["O", 0.7204, 0.9926, 0.9538], ["Hf", 0.79, 0.236, 0.8371], ["O", 0.7172, 0.5152, 0.6919], ["O", 0.5427, 0.9618, 0.766], ["O", 0.8865, 0.8272, 0.7154], ["Hf", 0.0996, 0.2966, 0.8992], ["O", 0.432, 0.8092, 0.6507], ["O", 0.2127, 0.2377, 0.7156], ["Hf", 0.5472, 0.4317, 0.7156], ["O", 0.353, 0.3894, 0.9859], ["O", 0.4865, 0.4681, 0.47], ["Ba", 0.7703, 0.9666, 0.6435], ["O", 0.5193, 0.3296, 0.6622], ["O", 0.788, 0.0619, 0.7315], ["Hf", 0.8372, 0.4079, 0.5191], ["O", 0.1599, 0.1415, 0.87], ["O", 0.3709, 0.7553, 0.7333], ["O", 0.8418, 0.47, 0.5846], ["O", 0.4681, 0.9672, 0.855], ["O", 0.8945, 0.5936, 0.7447], ["O", 0.4625, 0.2476, 0.7406], ["O", 0.8437, 0.4933, 0.9617], ["Hf", 0.2297, 0.5448, 0.8694], ["O", 0.504, 0.2751, 0.9408], ["O", 0.6352, 0.0728, 0.5766], ["O", 0.6858, 0.739, 0.6081]]}, "definitions": "The barrier for holes is the channel's valence edge less the insulator's, and that for electrons is the insulator's conduction edge less the channel's. By our own rule, the glass's valence edge passes over one filled level for every 20 anions, which in oxides usually puts it 0.2 to 0.7 eV under the highest, and with nitrogen can put it further. Its conduction edge passes over up to as many empty levels that are spread over fewer than ten atoms.", "run_times": ["r²SCAN and HSE06 on the channel's crystal in our DFT code (8 atoms): 26 s on 16 vCPUs (Intel Xeon).", "melt, quench and vibrations of the glass with PET-MAD, 6 runs (99 atoms): 970 to 2,578 s each on 4 vCPUs (AMD EPYC, Intel Xeon).", "r²SCAN relaxation of the glass in our DFT code, 6 runs (99 atoms): 268 to 733 s each on 16 vCPUs (Intel Xeon).", "levels of the glass in our DFT code, once with HSE06 and twice with dielectric-dependent PBE0, 6 runs (99 atoms): 452 to 945 s each on 16 vCPUs (AMD EPYC, Intel Xeon).", "melt and quench of the insulator on the channel with PET-MAD, 10 runs (214 atoms): 519 to 1,431 s each on 16 vCPUs (AMD EPYC, Intel Xeon).", "r²SCAN relaxation of the stack in our DFT code, 10 runs (214 atoms): 172 to 521 s each on 16 vCPUs (AMD EPYC, Intel Xeon)."]}